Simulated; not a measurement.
{"formula": "ScAu4In", "space_group": "Cmmm", "property": "electric field gradients and quadrupole couplings", "method": {"name": "r²SCAN", "program": "dft", "known_error": "These runs use's own PAW data, which differ from the ground state's."}, "notes": ["The gradients are for atoms at rest. Vzz is the tensor's principal value of largest size. A coupling is the size of eQVzz/h, for the isotope's tabulated quadrupole moment Q (Stone, IAEA, INDC(NDS)-0833, 2021). A site's number counts its element's sites in the structure's order.", "Spin–orbit coupling is left out, which can move the gradients at and beside Au and In. In our tests it moved some heavy elements' by next to nothing, and Bi's in Bi₂Se₃ by over half."], "caution": "Some of these results are doubtful; see the notes after them.", "values": {"sites": {"Sc": {"Vzz_1e21_V_per_m2": -2.2, "asymmetry": 0.0, "isotope": "45Sc", "quadrupole_coupling_size_MHz": 11.7, "highest_NQR_line_MHz": 2.51}, "Au1": {"Vzz_1e21_V_per_m2": -15.1, "asymmetry": 0.12, "Vzz_axis": "along b (along its bonds to Au and Sc)", "isotope": "197Au", "quadrupole_coupling_size_MHz": 200, "highest_NQR_line_MHz": 100}, "Au2": {"Vzz_1e21_V_per_m2": -7.89, "asymmetry": 0.29, "Vzz_axis": "along b (along its bonds to Au and In)", "isotope": "197Au", "quadrupole_coupling_size_MHz": 104, "highest_NQR_line_MHz": 52.9}, "In": {"Vzz_1e21_V_per_m2": 3.33, "asymmetry": 0.61, "isotope": "115In", "quadrupole_coupling_size_MHz": 62.2, "highest_NQR_line_MHz": 10.1}}}, "structure": {"cell": {"a": 4.999, "b": 8.9, "c": 4.986}, "sites": [["Sc", "2a", 0, 0, 0], ["Au", "4i", 0, 0.3333, 0], ["Au", "4j", 0, 0.1639, 0.5], ["In", "2c", 0.5, 0, 0.5]], "relaxed_in": "r²SCAN", "starting_structure": "a calculated one from the Alexandria database"}, "ground_state": {"method": "r²SCAN", "program": "dft", "energy_above_hull_meV_per_atom": 20, "magnetic_order": "none"}, "notes_on_the_results": {"notes": ["By Löwdin's projections in the DFT code, Au1's d orbitals hold 9.67 electrons, and dxy + dx²−y² − (dxz + dyz)/2 − dz² is +0.02, with z along the axis of Vzz; Au2's d orbitals hold 9.68 electrons, and dxy + dx²−y² − (dxz + dyz)/2 − dz² is +0.02, with z along the axis of Vzz. These counts move charge from anions to cations, so they compare only between sites with like neighbours, and to about 0.03 electron. A positive imbalance makes Vzz more positive, but uneven p orbitals, which aren't counted, often outweigh it.", "The gradient at Au1 and Au2 is less sure than the known error says. Those of linear gold(I) were 11 to 38% too small, and those of square-planar gold(III) up to 1.9 mm/s off, most of all where the measured one is near zero.", "At Sc and In, a coarser mesh of k-points may change the gradient by up to a quarter, or by 0.04 × 10²¹ V/m² where it is small."]}, "run_times": {"this_property": ["r²SCAN single point with electric field gradients (6 atoms, 3,456 k-points): 3.2 min on 4 vCPUs (Intel Xeon).", "r²SCAN single point with electric field gradients on a coarser k-mesh as a check (6 atoms, 1,800 k-points): 48 s on 4 vCPUs (Intel Xeon).", "r²SCAN single point (6 atoms, 800 k-points): 25 s on 4 vCPUs (AMD EPYC).", "Together these used 18 vCPU-minutes."]}}